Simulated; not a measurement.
{"formula": "CaNi2O4", "space_group": "Cmcm", "property": "electric field gradients and quadrupole couplings", "method": {"name": "r²SCAN+U (U = 2.4 eV on Ni)", "program": "our DFT code", "known_error": "In our tests on 74 crystals, none a known magnet or with a U, 83 quadrupole couplings lay typically 10% from the measured ones, but small ones can be far off, and in four salts with nearly degenerate d orbitals Fe's Mössbauer splittings were mostly 1.6 to 3 times too large."}, "notes": ["The gradients are for atoms at rest. Vzz is the tensor's principal value of largest size. A coupling is the size of eQVzz/h, for the isotope's tabulated quadrupole moment Q (Stone, IAEA, INDC(NDS)-0833, 2021). A site's number counts its element's sites in the structure's order.", "The gradient at Ni is less sure than the known error says. In our repeats of gradients over 0.3 × 10²¹ V/m² that passed our other checks, our DFT code's and VASP's sizes differed by over a quarter at 17 of 48 sites of Ni and 12 of 44 of Ir, against 4% of all others.", "The gradients are those of the magnetic state, whose order, uneven filling of the orbitals or slight distortion can give a site a gradient or an asymmetry that the structure's symmetry forbids. Where it makes a site's atoms differ, the largest is given. An NQR line leaves out the hyperfine field of that order, which would split it.", "The remaining notes are on the crystal's structure and ground state.", "r²SCAN+U can choose the wrong magnetic order, or give one to a crystal that really has none."], "caution": "Some of these results are doubtful; see the notes after them.", "values": {"sites": {"Ca": {"Vzz_1e21_V_per_m2": 2.4, "asymmetry": 0.18, "isotope": "43Ca", "quadrupole_coupling_size_MHz": 2.37, "highest_NQR_line_MHz": 0.506}, "Ni": {"Vzz_1e21_V_per_m2": -2.1, "asymmetry": 0.31, "isotope": "61Ni", "quadrupole_coupling_size_MHz": 8.25, "highest_NQR_line_MHz": 4.19}, "O1": {"Vzz_1e21_V_per_m2": -12.2, "asymmetry": 0.25, "Vzz_axis": "at 90° to its shortest bond (to Ni)", "isotope": "17O", "quadrupole_coupling_size_MHz": 7.56, "highest_NQR_line_MHz": 2.24}, "O2": {"Vzz_1e21_V_per_m2": 12.4, "asymmetry": 0.79, "Vzz_axis": "along c", "isotope": "17O", "quadrupole_coupling_size_MHz": 7.69, "highest_NQR_line_MHz": 2.1}, "O3": {"Vzz_1e21_V_per_m2": -6.01, "asymmetry": 0.64, "Vzz_axis": "at 69° to its shortest bond (to Ni)", "isotope": "17O", "quadrupole_coupling_size_MHz": 3.72, "highest_NQR_line_MHz": 1.05}}}, "structure": {"cell": {"a": 3.029, "b": 9.644, "c": 9.538}, "sites": [["Ca", "4c", 0, 0.106, 0.25], ["Ni", "8f", 0, 0.3612, 0.0685], ["O", "4a", 0, 0, 0], ["O", "4c", 0, 0.4359, 0.25], ["O", "8f", 0, 0.2692, 0.6056]], "relaxed_in": "r²SCAN+U (U = 2.4 eV on Ni)", "starting_structure": "a calculated one from the Materials Project"}, "ground_state": {"method": "r²SCAN+U", "program": "our DFT code", "energy_above_hull_meV_per_atom": 51, "magnetic_order": "ferromagnetic"}, "notes_on_the_results": {"notes": ["By Löwdin's projections, O1's p orbital along the axis of Vzz holds 1.85 electrons, and the two across it 1.60 each on average; O2's p orbital along the axis of Vzz holds 1.50 electrons, and the two across it 1.76 each on average; O3's p orbital along the axis of Vzz holds 1.75 electrons, and the two across it 1.62 each on average. These counts move charge from anions to cations, so they compare only between sites with like neighbours, and to about 0.03 electron. In our tests such counts followed large changes of a gradient, but not always those of about 10%.", "At Ca and Ni, a coarser mesh of k-points may change the gradient by up to a quarter, or by 0.04 × 10²¹ V/m² where it is small.", "The remaining notes are on the crystal's structure and ground state.", "Another structure of this formula, one from the Materials Project in space group Pnma, lies 41 meV per atom below the crystal.", "The electrons with a U may settle in several states, and this is the lowest that a search found in this cell.", "The crystal comes out as a metal with its U, which suits insulators: a U favours moments, and an order of charges or orbitals that would open a gap can be missed."]}, "run_times": {"this_property": ["Our DFT code, r²SCAN+U single point with electric field gradients, 2 runs (14 atoms, spin-polarised): 35 s (640 k-points) and 74 s (1,500 k-points) on 16 vCPUs (AMD EPYC).", "Our DFT code, r²SCAN+U single point (14 atoms, 640 k-points, spin-polarised): 42 s on 16 vCPUs (AMD EPYC).", "Together these used 40 vCPU-minutes."]}}